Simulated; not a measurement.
{"formula": "AgRuF6", "space_group": "R-3", "property": "effective masses", "method": {"name": "r²SCAN without spin–orbit coupling or phonons, as the bare bands' conductivity masses, averaged over each edge's carriers at 300 K", "program": "The DFT code and BoltzTraP2 26.3.1", "known_error": "We have no test on magnets or on bands as narrow as its electrons' and holes', whose masses depend strongly on the functional, and whose real carriers often hop as small polarons."}, "notes": ["A carrier's mass is the harmonic mean over directions.", "The distance to the next band is the least at one k-point, among the states within 0.1 eV of the edge.", "The masses are averaged over magnetic domains.", "The moments are held in their order, which a real crystal may have lost at 300 K. Another order, even of nearly the same energy, can halve or double a heavy mass.", "Values are capped at 50 mₑ. A heavier mass is only rough, and the interpolation's noise can make it far too light.", "The remaining notes are on the crystal's structure and ground state.", "r²SCAN can choose the wrong magnetic order, or give one to a crystal that really has none."], "caution": "Some of these results are doubtful; see the notes after them.", "structure": {"cell": {"a": 5.192, "c": 15.069}, "sites": [["Ag", "3a", 0, 0, 0], ["Ru", "3b", 0, 0, 0.5], ["F", "18f", 0.0174, 0.3022, 0.4274]], "relaxed_in": "r²SCAN", "starting_structure": "a calculated one from the Alexandria database"}, "values": {"electron_mass_mₑ": 6.5, "electron_masses_by_direction_mₑ": {"in the ab plane": 7.4, "along c": 5.1}, "electron_density_of_states_mass_mₑ": 6.3, "effective_density_of_conduction_states_at_300_K_per_cm3": 3.9e+20, "distance_to_the_next_conduction_band_of_its_spin_eV": 0.06, "hole_mass_mₑ": 43, "hole_masses_by_direction_mₑ": {"in the ab plane": "over 50", "along c": 28}, "hole_density_of_states_mass_mₑ": 25, "effective_density_of_valence_states_at_300_K_per_cm3": 3.2e+21, "distance_to_the_next_valence_band_of_its_spin_eV": 0.0}, "ground_state": {"method": "r²SCAN", "program": "dft", "energy_above_hull_meV_per_atom": 0, "magnetic_order": "antiferromagnetic"}, "notes_on_the_results": {"notes": ["Holes: 60 mₑ in the ab plane and 27.9 along c, with a harmonic mean of 43.4. Their density-of-states mass, with all bands and valleys, is 25.5 mₑ. At the edge's own wavevector, the next band of its spin lies 0.04 eV lower. Among the states within 0.1 eV of the edge, that vertical distance falls to zero.", "The gap of these bands, 1.01 eV, is well under HSE06's, 2.01, so their edges may be other states than the real ones, or have other shapes.", "The magnetic cell is twice as large as the crystal's primitive cell. That folds the bands, so the next band can be the same one, brought from another wavevector.", "A check of the slopes at some points suggests that the interpolation makes the holes about 9% too heavy.", "The remaining notes are on the crystal's structure and ground state.", "Without a U, the gap in r²SCAN of a compound with moments on an open d shell can be several times too narrow.", "The ground state leaves out spin–orbit coupling, which is strong on Ru, and can change or remove the moments, and with them the order and any gap."]}, "run_times": {"this_property": ["r²SCAN single point with band energies, 4 runs (16 atoms, 200 k-points, spin-polarised): from 34 s (bands at 114 k-points) to 69 s (bands at 305 k-points) on 16 vCPUs, summing to 3.8 min.", "BoltzTraP2, band interpolation and Boltzmann transport (16 atoms, 14 bands, 379 irreducible k-points): 7 s on 4 vCPUs (AMD EPYC).", "Together these used 62 vCPU-minutes."]}}